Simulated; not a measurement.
{"formula": "Y3Au4Al7", "space_group": "C2/m", "property": "Bader charges", "method": {"name": "r²SCAN, with Bader's analysis of the density", "program": "our DFT code", "known_error": "In our tests on over 100 crystals, our DFT code's and VASP's mean charges of an element differed by 0.01 e in the median, and by about 0.3 e at most, in perchlorates, where our DFT code's match a calculation with all the electrons."}, "notes": ["Sites are numbered by element in the order of the structure's list, and are given only where an element's atoms differ by 0.05 e or more.", "A Bader charge is not an oxidation state: in a salt it's usually smaller, and in an alloy it also counts how the atoms share the space.", "Our own script averages the atoms' charges, and gives any maximum of the density on a bond between two like atoms of a non-metal or metalloid to those atoms.", "Electrons between the atoms, as in an electride, count as an atom's unless the density has a maximum there.", "The values leave out spin–orbit coupling."], "structure": {"cell": {"a": 15.971, "b": 4.275, "c": 9.713, "beta": 126.58}, "sites": [["Y", "2a", 0, 0, 0], ["Y", "4i", 0.3113, 0, 0.3126], ["Au", "4i", 0.1257, 0, 0.8484], ["Au", "4i", 0.3448, 0, 0.7253], ["Al", "2c", 0, 0, 0.5], ["Al", "4i", 0.153, 0, 0.4243], ["Al", "4i", 0.3242, 0, 0.9689], ["Al", "4i", 0.4972, 0, 0.7051]], "relaxed_in": "r²SCAN", "starting_structure": "a calculated one from the Alexandria database"}, "values": {"mean_charges_e": {"Y": 1.68, "Au": -3.09, "Al": 1.05}, "charges_of_unlike_sites_e": {"Y1": 1.8, "Y2": 1.62, "Au1": -3.02, "Au2": -3.17, "Al1": 0.42, "Al2": 0.97, "Al3": 1.54, "Al4": 0.95}, "mean_basin_volumes_Å3": {"Y": 15.6, "Au": 33.9, "Al": 12.0}}, "ground_state": {"method": "r²SCAN", "program": "our DFT code", "energy_above_hull_meV_per_atom": 0, "magnetic_order": "none"}, "run_times": {"this_property": ["Our DFT code, r²SCAN single point with Bader charges (14 atoms, 375 k-points): 20 s on 16 vCPUs (AMD EPYC)."]}}